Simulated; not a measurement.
{"formula": "Ca3H5Cl", "space_group": "Cmcm", "property": "effective masses", "method": {"name": "r²SCAN without spin–orbit coupling or phonons, as the bare bands' conductivity masses, averaged over each edge's carriers at 300 K", "program": "The DFT code and BoltzTraP2 26.3.1", "known_error": "In our tests against HSE06 with spin–orbit coupling, r²SCAN's mean masses were 8% off for the electrons of 12 semiconductors and 13% off for the holes of nine, which were mostly too light."}, "notes": ["A carrier's mass is the harmonic mean over directions.", "The distance to the next band is the least at one k-point, among the states within 0.1 eV of the edge.", "Coordinates of k are in the reciprocal axes of the conventional cell.", "The remaining notes are on the crystal's structure and ground state.", "The gap in r²SCAN is typically 20 to 30% too narrow, by our tests."], "structure": {"cell": {"a": 3.733, "b": 12.44, "c": 10.644}, "sites": [["Ca", "4c", 0, 0.0805, 0.25], ["Ca", "8f", 0, 0.3758, 0.0427], ["H", "4a", 0, 0, 0], ["H", "8f", 0, 0.1933, 0.0694], ["H", "8f", 0, 0.4574, 0.64], ["Cl", "4c", 0, 0.8469, 0.25]], "relaxed_in": "r²SCAN", "starting_structure": "a calculated one from the Alexandria database"}, "values": {"electron_mass_mₑ": 1.1, "electron_masses_by_direction_mₑ": {"along a": 0.91, "along b": 1.2, "along c": 1.2}, "electron_density_of_states_mass_mₑ": 1.6, "effective_density_of_conduction_states_at_300_K_per_cm3": 5.1e+19, "conduction_bottom_at": "near k = (0.5, 0, 0)", "distance_to_the_next_conduction_band_eV": 0.37, "hole_mass_mₑ": 0.69, "hole_masses_by_direction_mₑ": {"along c": 0.45, "along a": 0.48, "along b": 36}, "hole_density_of_states_mass_mₑ": 1.4, "effective_density_of_valence_states_at_300_K_per_cm3": 4.3e+19, "valence_top_at": "zone-boundary point k = (0, 1, 0)", "distance_to_the_next_valence_band_eV": 1.11}, "ground_state": {"method": "r²SCAN", "program": "dft", "energy_above_hull_meV_per_atom": 26, "magnetic_order": "none"}, "run_times": {"this_property": ["r²SCAN single point with band energies, 5 runs (18 atoms, 48 k-points): from 7 s (bands at 54 k-points) to 14 s (bands at 249 k-points) on 16 vCPUs (AMD EPYC), summing to 52 s.", "r²SCAN single point with band energies, 2 runs (18 atoms, 48 k-points): 8 s (bands at 1 k-point) and 9 s (bands at 10 k-points) on 4 vCPUs (AMD EPYC).", "BoltzTraP2, band interpolation and Boltzmann transport (18 atoms, 3 bands, 467 irreducible k-points): 15 s on 4 vCPUs (Intel Xeon).", "Together these used 16 vCPU-minutes."]}}